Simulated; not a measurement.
{"formula": "RbLuO2", "space_group": "R-3m", "property": "large polarons", "method": {"name": "r²SCAN, by Fröhlich's model and Feynman's solution of it, from the band masses, the Born charges and the vibrations at Γ", "program": "dft", "known_error": "In our tests on six simple semiconductors and halides, the electrons' coupling lay within 20% of the value that follows from measurements in five (listed by Devreese, arXiv:cond-mat/0004497) and was half of it in CuCl (whose measured phonon we took from memory), and holes, edges of d or f bands and compounds of Pb, Bi or Po weren't tested."}, "notes": ["r²SCAN puts lutetium's filled 4f level too high, which may make the holes too heavy. In our tests on 66 wide-gap oxides of Lu, their conductivity mass in r²SCAN was typically 1.5 times that on HSE06's bands, and in 20 it was over twice that.", "Masses are in electron masses, at the polar phonons' energy from each band edge, and α is the Fröhlich coupling. The model leaves out short-range forces, which can trap a carrier whatever its α.", "Here k is in the reciprocal vectors of the cell that is given.", "The remaining notes are on the crystal's structure and ground state.", "The gap in r²SCAN is typically 20 to 30% too narrow, by our tests."], "values": {"electron_frohlich_coupling": 2.49, "electron_polaron_binding_meV": 150, "electron_polaron_mass_m_e": 0.95, "hole_frohlich_coupling": 4.3, "hole_polaron_binding_meV": 264, "hole_polaron_mass_m_e": 6.9, "mean_longitudinal_polar_phonon_meV": 59}, "structure": {"cell": {"a": 3.4, "c": 19.464}, "sites": [["Rb", "3a", 0, 0, 0], ["Lu", "3b", 0, 0, 0.5], ["O", "6c", 0, 0, 0.2246]], "relaxed_in": "r²SCAN", "starting_structure": "a measured one from the Crystallography Open Database"}, "ground_state": {"method": "r²SCAN", "program": "dft", "energy_above_hull_meV_per_atom": 0, "magnetic_order": "none"}, "notes_on_the_results": {"notes": ["ε∞ is 3.54 and ε₀ is 14.4, and 1/ε∞ − 1/ε₀, as a mean over directions, is 0.212. The longitudinal polar modes that screen most lie at about 62 meV.", "Electrons, at the zone-boundary point k = (0, 0.5, 1): the conductivity mass is 0.56, and α uses ⟨√m⟩² = 0.59. Summed over the polar modes, α is 2.49, and with a mean phonon of 58 meV the length √(ħ/2mω) is 10.5 Å. The polaron is bound by 150 meV, and its mass is 0.95. By direction and band, the masses run from about 0.38 to 1.2 or more, so one mass stands for them only roughly.", "Holes, at Γ: the conductivity mass is 1.8, and α uses ⟨√m⟩² = 1.7, over 2 bands. Summed over the polar modes, α is 4.30, and with a mean phonon of 58 meV the length √(ħ/2mω) is 6.2 Å. The polaron is bound by 264 meV, and its mass is 6.9. With the band's anisotropy, the coupling adds to the polaron's mass, to first order, as α = 5.31 would in a round band. The bands' mixing, which is left out, would make the polaron heavier. By direction and band, the masses run from about 0.48 to 11 or more, so one mass stands for them only roughly. The band is no ellipsoid, and by a rough estimate its warping could change the polaron's mass by a tenth to a fifth. Another valley at a point near k = (0.24, 0, 0.94), 0.12 eV further from the gap, is left out.", "Each band within 0.12 eV of an edge is calculated out to 0.4 Å⁻¹ from it, and interpolated smoothly between the calculated directions. The conductivity mass is from the carriers' mean squared speed in those bands, by Boltzmann's weights. Their kT is set to two fifths of the phonons' energy, so that a parabolic band's current would be carried at that energy.", "For the coupling and the range of masses, a band is taken as a parabola in each direction, which understates α and the polaron's mass where it flattens further out. Where it doesn't reach the phonons' energy, the parabola is fitted where it comes nearest to that, and is rough. In the coupling, a split-off band counts by its Boltzmann factor at 300 K, or is left out if it's over 0.04 eV away and flat in some direction. A polaron's mass is the conductivity mass times the factor that Feynman's whole solution gives for the ellipsoid that best fits its band."]}, "run_times": {"this_property": ["r²SCAN DFPT Γ-point phonons, permittivity and Born charges with their ground state (4 atoms, 196 k-points, further k-points of its own for the field's response): 21 s on 4 vCPUs (AMD EPYC).", "r²SCAN single point with band energies, 5 runs (4 atoms, 196 k-points): from 4 s (bands at 11 k-points) to 6 s (bands at 56 k-points) on 4 vCPUs (AMD EPYC), summing to 26 s.", "r²SCAN single point with band energies (4 atoms, 196 k-points, bands at 169 k-points): 11 s on 4 vCPUs (Intel Xeon).", "Together these used 3.9 vCPU-minutes."]}}